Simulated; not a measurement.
{"film": "RhAl", "face": "RhAl(110)", "precursor": "Rh(Me-amd)(CO)2", "co_reactants": ["Al(C2H5)3"], "abbreviations": {"HMe-amd": "N,N'-dimethylacetamidine, C4H10N2", "Me-amd": "N,N'-dimethylacetamidinate, C4H9N2"}, "about": "A calculated cycle of thermal atomic layer deposition (ALD), in growth on one face of the film itself, so it says nothing of nucleation on another material. Its values are calculated, and use a measurement only where they say so. The precursor and the process may never have been tried, and volatility wasn't calculated. * marks an adsorbed species, (g) a gas and (s) a solid. Formulas show which atoms are joined, and no multiple bonds.", "caveat": "In rev-vdW-DF2's tests of this slab with Cl, CO and an adatom, a finer k-mesh than the energies' moved an energy of adsorption by up to 0.04 eV (2.3%), a wider cell (where the site was the same) by 0.009 eV (0.5%), and more held layers by 0.06 eV (3.7%), where the percentages are of those energies' mean size.", "series": ["Thermal ALD on RhAl(110) with Al(C2H5)3, in which the metal's precursor changes", "Thermal ALD on RhAl(110) from Rh(Me-amd)(CO)2, in which the co-reactant changes", "Thermal ALD from Rh(Me-amd)(CO)2 and Al(C2H5)3, in which the film or its face changes"], "conditions": "Rh(Me-amd)(CO)2 at 10 Pa for 2 s, then Al(C2H5)3 at 100 Pa for 10 s, each followed by 5 s in vacuum. Single Al(C2H5)3 units are in equilibrium with larger molecules, which are taken to land as such units with no barrier.", "method": {"slab": "The slab was cut from the crystal at rev-vdW-DF2's lattice (a = 2.990 Å), and is 6.4 Å thick, with its lowest 50% of atoms held and Al and Rh outermost. In rev-vdW-DF2 it had the lowest surface energy of 8 endings of 5 low-index faces that aren't polar, each in its smallest cell, at chemical potentials midway between those of the film's equilibria with its two neighbouring solids.", "dft": "Plane-wave PAW DFT in our DFT code. Each adsorbed fragment and each step was calculated alone on a slab about 11 to 14 Å wide. Learned potentials proposed poses and paths, and rev-vdW-DF2 gave the structures and the adsorbates' harmonic vibrations. r²SCAN+rVV10, optB88-vdW and RPBE are single points on those. optB88-vdW is close kin to rev-vdW-DF2, so their agreement shows little. RPBE has no dispersion, and can leave a molecule unbound on those structures, which acts as a false barrier to its landing, so its kinetics means little for bulky precursors.", "network": "The steps were listed by rule: the loss of each ligand, the scissions of small fragments, chosen transfers of H and of ligands, and the ways to volatile products. A step outside that list may be faster. A metal complex or silane that any of our cycles doses is taken only in the pose in which it lands, even where a step makes it on the face. Some have a form that is lower by 0.2 to about 2 eV, so such a step can be far too slow. A larger ligand breaks down only by the one or two routes that a rough search with the learned potential PET-MAD found easiest, and takes H in one order. That choice matters: for one Ru precursor, adding other cycles' carbon fragments cut the growth 7 to 600 times, and the precursor's own deposition thousands of times. The co-reactant by itself runs on all this cycle's steps, which depend on the precursor's ligands, so its own deposit, and whether growth counts as self-limited, can differ greatly between cycles on one face.", "rates": "Harmonic transition-state theory, on the adsorbates' own modes less a saddle's lowest, with those under 50 cm⁻¹ raised to that, and ideal gases with their full entropy. There's no tunnelling, and equivalent paths count once. Diffusion and a molecule's landing in its adsorbed state are assumed to have no barrier. An atom joins or leaves a solid, with no barrier, as a bare adatom. On a flat face a lone one usually lies well above the solid, so the last ligand may leave more easily at a real step or island. A metal atom can also do so with one of the face's O, as at a kink, and in a further run with one halogen. Either can give etching, which may or may not be real. Where DFT's layers of a compound film's own elements, or of Al or Zn, gather into islands, atoms also pass straight between those and the solids, which can speed etching as well as growth, though a step's values are a lone adatom's. Other atoms first have to leave theirs.", "simulation": "Our own mean-field rate equations, with 15 sites a nm² and nothing fitted to measurements, ran from the clean face for up to 100 cycles. Residues can go on building up for thousands, so even a growth that isn't marked as still changing may later fall, or stop. By-products never return, one with a metal, Si or B but no C or H leaves no faster than its vapour pressure in that functional allows (where it isn't also a reactant, and the calculated solids and 100 Pa of O2 can make it up; RPBE's is often many powers of ten above the others', and can give false etching), and the face keeps its structure. In a cycle, residues stay on top and block the face, and a solid that their chemical potentials favour is only noted. The precursor was also run by itself, on the steps that all its cycles on this face share, and once more with its metal's carbides, nitrides, oxides and phosphides free to grow and one atomic layer of the film within reach. Any carbon of its own can also become graphite, with no barrier, in a third such run, and in no other. In those three its own O, and its N except on a nitride, are crowded as its other fragments are. No other solid has a surface of its own, so the model can miss the growth of an oxide that ends a real window. The cycles ended sooner only where they repeated exactly, or were very slow to integrate. Any others are marked as still changing if their deposit varied by over 5% plus 0.005 atoms a nm² in the last 30, unless they swing. A swing's mean can depend on the time steps. The metal and each calculated compound of the film's two elements can grow, with no barrier to nucleation or to mixing, though a bare metal atom reaches a compound only through its pure solid, and one atomic layer of the earlier film can react in each cycle, or in the whole of a reactant's run by itself. Many windows rest on that depth. Bare foreign adatoms that are under 1e-20 a site name no solid, unless the face also holds islands of them, or bare carbon chains.", "crowding": "A fragment's binding weakens as in DFT's layers of it, or of one with the same two or more atoms other than H, and steeply beyond the densest, which a small cell can make too sharp for a large ligand. Any other, and NH3, is raised by the layer's spreading pressure times its van der Waals footprint, and if it's volatile by at most its binding. Any attraction in DFT's layers is left out, unless single atoms gather into islands. A gas with a calculated vapour pressure counts as volatile above 1e-4 Pa, a sharp switch that can itself start or stop the growth. Only this cycle's own layers lend their curves, so another cycle on this face may crowd the same fragment differently. A molecule that may lie on top of the layer takes almost no room, so one that evaporates slowly can pile up past a layer. A metal complex's saddle is raised as its reactants are, and any other by the mean of its two sides. There are no hydrogen bonds between unlike species, so NH3 and H2O are hindered too much. In 5678 of our rev-vdW-DF2 calculations of a fragment or a saddle in a layer of another, made after this rule was chosen, the mean rise was 0.52 eV, and 0.80 eV by this rule, whose mean error was 0.50 eV (77% of the rises' mean size). 40% of those layers were of O, CO, Cl or F, and 75% on pure metals. A full layer can jam, since a step's products need their whole size in it, which can give a false lack of growth. Growth can be very sensitive to those sizes: making one residue 7% smaller cut one cycle's a hundredfold, and giving fragments that differ only in H their own sizes, in place of one, moved some onsets by over 200 K, in several functionals alike. The model also assumes that H crowds only H, that bare metal atoms crowd only each other, that a co-reactant's own O, N, halogen, Si, B, Al or Zn species crowd only each other (but for O beside a halide or oxide precursor), and that all the rest crowd each other. In DFT's layers those groups do crowd each other. The assumption stands in for a real layer's defects and for reactions on top of it, so the groups' amounts can add up to more than a real face holds. One further run has a single group. Where a layer was calculated in two cells, and its lone fragment binds more strongly in the wider one than in the narrower, that gain counts as part of the crowding here, also for the fragments that take its curve, and so isn't in the printed steps."}, "checks_against_measurements": ["This model missed our pass mark against published processes (70% of each outcome right, and temperatures within 50 K, better than guessing their median and 75% in order). So did an earlier version, whose cases guided its changes. It ran at its own doses, on flat faces, and is fitted to no case, but wasn't built blind to any. Growth counted, self-limited or not, at any temperature that the paper tried, unless one foreign solid stayed favoured. The figures are rev-vdW-DF2's. Its new cases are too few for a pass. Of 6 processes that grew the metal, it grew it in 3, but all of those are just old cases with one more dose. In 6 that grew an oxide or a nitride, it grew no metal, but nothing else either. For 7 precursors, its temperatures of decomposition were a mean 219 K from the published ones (42% of the absolute temperature; +162 K with its sign), or 120 K (23%; +40 K) if their carbon can become graphite, against 85 K for guessing their median. Many of the published ones are only upper bounds, and one is disputed. On the old cases, which are no test of the changes, it grew the metal in 19 of the 24 that did (RPBE in 4, and rev-vdW-DF2 in 2 if every adsorbate crowds every other), and wrongly in 3 of the 11 that didn't. It was off by 78 K (16%; +58 K) in 18 lowest reported temperatures of growth, against 47 K for guessing, and by 267 K (50%; +255 K) in 8 of decomposition, or 126 K (24%; +37 K) with graphite, against 86 K. Temperatures outside 50 to 650 °C count as those ends, and without graphite 9 of the 15 precursors didn't decompose below 650 °C. Most of the processes that grew the metal burn the ligands of Ru, Rh or Ir, and none confirms the model's growth from a chloride, or of a silicide or an aluminide.", "Against the tabulated enthalpies of 26 whole reactions of 12 precursors (halides, carbonyls and RuO₄), for each molecule of precursor, the mean absolute error was 1.57 eV (47% of the mean size) in rev-vdW-DF2, 1.59 (47%) in r²SCAN+rVV10, 1.94 (57%) in optB88-vdW and 1.76 (52%) in RPBE. Every one was too far uphill in every method, so the methods' spread doesn't show this error. VASP repeated three of them in all but RPBE, and was a further 0.05 to 0.36 eV uphill (2% to 13% of the error). In rev-vdW-DF2, 93 differences between them of over 0.3 eV (5.1 on average) were 15% off, and 95% had the right sign. So rev-vdW-DF2 missed our pass mark (0.5 eV and 15%). For 3 that burn two precursors' ligands, the mean absolute error was 5.53 eV (8.9% of the mean size) in rev-vdW-DF2, 4.46 (7.1%) in r²SCAN+rVV10, 5.67 (9.1%) in optB88-vdW and 4.88 (7.8%) in RPBE. So rev-vdW-DF2 missed our pass mark (the same).", "Against 15 barriers of small molecules on Ru, Rh, Ir and NiAl, derived from measurements (three are those of functionals that match molecular beams, one of them RPBE), the mean absolute error was 0.41 eV (46% of the mean size) in rev-vdW-DF2, 0.50 (55%) in r²SCAN+rVV10, 0.35 (39%) in optB88-vdW and 0.16 (18%) in RPBE. On average rev-vdW-DF2 put the 7 from the gas 0.56 eV (77%) too low, the 5 splittings on the surface 0.29 eV (31%) too low and the 3 recombinations 0.28 eV (22%) too high. In rev-vdW-DF2, 29 differences between them of over 0.2 eV (0.87 on average) were 58% off, and 86% had the right sign. So rev-vdW-DF2 missed our pass mark (0.2 eV and 25%, with differences under 50% off and 85% right in sign). RPBE met it. Trends between faces are barely tested. No measured case had a halogen, a precursor or a large ligand, or was on Mo or a silicide.", "Against 9 binding energies of H, O and small molecules on Ru, Rh and Ir, derived from measurements, the mean absolute error was 0.33 eV (29% of the mean size) in rev-vdW-DF2, 0.49 (43%) in r²SCAN+rVV10, 0.33 (29%) in optB88-vdW and 0.29 (25%) in RPBE. In rev-vdW-DF2, all of them were too strong. RPBE's error is mostly that of NH₃ and two alkanes, which it binds too weakly or not at all. In rev-vdW-DF2, 7 differences between them of over 0.2 eV (0.61 on average) were 25% off, and 100% had the right sign. So rev-vdW-DF2 missed our pass mark (0.2 eV and 25%, with differences under 50% off and 85% right in sign). Trends between faces are barely tested. No measured case had a halogen, a precursor or a large ligand, or was on Mo or a compound."], "this_network": {"fragments": 73, "steps": {"with a saddle": 118, "with an estimated top": 2}, "layers": 20}, "how_steps_are_given": "Each functional's list is the reaction energy and the barrier (electronic, in eV), and log10 of the rate constant per second at 200, 300 and 400 °C. All are for the bare face, and count from reactants that lie apart, so crowding changes them. A rate is the constant times each reactant's coverage, and a landing's is for one site at its dose's pressure. The bonds and the prefactor are rev-vdW-DF2's, and the prefactor goes with the electronic barrier at 300 °C. The lists of fastest steps rank only scissions, chosen transfers and desorption, and not additions or most other reverse steps, which may be faster.", "cycle": {"simulation": "rev-vdW-DF2's at 75 °C", "outcome": "unlimited growth, off the film's composition", "its last cycle's balance for each Rh atom, to two figures, without traces but with side reactions, which an endless supply of gas can make huge": "Rh(Me-amd)(CO)2(g) → Rh(s) + 0.98 CH3NC(CH3)NCH2(g) + 2 CO(g) + 0.5 H2(g)", "doubt": "For its gases to leave at 75 °C, the model's crowding has to weaken their binding: CH3NC(CH3)NCH2's by at least 1.1 eV. On a real face they may stay, or react in another way.", "route": "One closed route along that cycle's net flows, for one unit of Rh. Others run beside it, so its net reaction needn't be the balance. On balance this route takes up no Al(C2H5)3.", "net": {"reaction": "Rh(Me-amd)(CO)2(g) → Rh(s) + CH3NC(CH3)NCH2(g) + 2 CO(g) + 1/2 H2(g)", "electronic energy, and free energy at 200, 300 and 400 °C with each gas at 1 bar, in eV": {"rev-vdW-DF2": [2.49, 0.56, 0.22, -0.12], "r²SCAN+rVV10": [2.68, 0.76, 0.41, 0.07], "optB88-vdW": [2.44, 0.52, 0.17, -0.17], "RPBE": [2.4, 0.48, 0.14, -0.2]}, "agreement": "The functionals agree on the sign at 300 °C, where they differ by up to 0.27 eV, or 115% of its mean size.", "by_other_methods": {"about": "Enthalpy at 298 K, partly from measurement. The gases and the solid's free atoms are in each method, in Gaussians, with rev-vdW-DF2's vibrations. The atoms condense by their elements' measured enthalpies of sublimation (CRC Handbook, 2000), and a compound forms from its elements in rev-vdW-DF2. It has no spin–orbit coupling, whose lowering of a heavy atom would put deposition further downhill. No rate or simulation uses it. Against the tabulated enthalpies of 12 reductions of gaseous halides and oxides by H₂, the mean absolute error was 0.46 eV (20% of the mean size) in ωB97M-V, 0.55 (23%) in ωB97M(2) and 0.35 (15%) in CCSD(T). So ωB97M-V missed our pass mark (0.5 eV and 15%). On the 26 reactions by which the slabs' methods were checked, the mean absolute error was 0.72 eV (21% of the mean size) in ωB97M-V, 0.85 (25%) in ωB97M(2) and 0.32 (9.4%) in CCSD(T). On the 3 that burn ligands, the mean absolute error was 1.68 eV (2.7% of the mean size) in ωB97M-V, 1.68 (2.7%) in ωB97M(2) and 0.32 (2.1%) in CCSD(T) (on the 1 that gave a value). No scored case had Rh or Ir.", "enthalpy_at_25_°C_eV": {"CCSD(T)": 1.55, "ωB97M-V": 1.14, "ωB97M(2)": 1.81}}}, "doses": [{"dose": "Rh(Me-amd)(CO)2", "sum": "Rh(Me-amd)(CO)2(g) → Rh(s) + CH3NC(CH3)NCH2(g) + 2 CO(g) + 1/2 H2(g)", "steps": [{"step": "Rh(Me-amd)(CO)2(g) → Rh(Me-amd)(CO)2*", "rev-vdW-DF2": [-3.02, 0.0, 3.7, 3.7, 3.6], "r²SCAN+rVV10": [-3.42, 0.0, 3.7, 3.7, 3.6], "optB88-vdW": [-3.05, 0.0, 3.7, 3.7, 3.6], "RPBE": [-1.01, 0.0, 3.7, 3.7, 3.6]}, {"step": "Rh(Me-amd)(CO)2* → Rh(CO)2* + Me-amd*", "rev-vdW-DF2": [-0.73, 0.07, 12.2, 12.4, 12.4], "r²SCAN+rVV10": [-0.75, 0.09, 12.0, 12.2, 12.3], "optB88-vdW": [-0.72, 0.04, 12.6, 12.7, 12.7], "RPBE": [-0.83, 0.02, 12.8, 12.8, 12.8], "bonds_at_the_saddle": "Rh–N 2.59 Å", "log10_prefactor": 13.0}, {"step": "Me-amd* → CH3NC(CH3)NCH2* + H*", "rev-vdW-DF2": [-0.12, 0.69, 6.5, 7.6, 8.3], "r²SCAN+rVV10": [-0.16, 0.66, 6.8, 7.8, 8.5], "optB88-vdW": [-0.02, 0.79, 5.4, 6.6, 7.5], "RPBE": [0.13, 0.91, 4.2, 5.6, 6.7], "bonds_at_the_saddle": "C–H 1.54 Å", "log10_prefactor": 13.6}, {"step": "CH3NC(CH3)NCH2* → CH3NC(CH3)NCH2(g)", "rev-vdW-DF2": [2.6, 2.6, -7.7, -3.0, 0.2], "r²SCAN+rVV10": [2.86, 2.86, -10.5, -5.3, -1.7], "optB88-vdW": [2.6, 2.6, -7.7, -3.0, 0.2], "RPBE": [1.14, 1.14, 7.9, 9.8, 11.2], "log10_prefactor": 19.8}, {"step": "Rh(CO)2* → Rh(CO)* + CO*", "rev-vdW-DF2": [0.37, 0.65, 6.3, 7.5, 8.4], "r²SCAN+rVV10": [0.34, 0.61, 6.8, 8.0, 8.8], "optB88-vdW": [0.32, 0.63, 6.5, 7.7, 8.5], "RPBE": [0.16, 0.62, 6.7, 7.8, 8.6], "bonds_at_the_saddle": "Rh–C 2.63 Å", "log10_prefactor": 13.3}, {"step": "Rh(CO)* → Rh* + CO*", "rev-vdW-DF2": [0.17, 0.42, 8.1, 8.8, 9.4], "r²SCAN+rVV10": [0.16, 0.38, 8.6, 9.2, 9.7], "optB88-vdW": [0.18, 0.46, 7.7, 8.5, 9.1], "RPBE": [0.15, 0.56, 6.6, 7.6, 8.4], "bonds_at_the_saddle": "Rh–C 2.50 Å", "log10_prefactor": 12.6}, {"step": "CO* → CO(g)", "times": "2", "rev-vdW-DF2": [1.88, 1.88, -3.6, -0.3, 2.0], "r²SCAN+rVV10": [2.06, 2.06, -5.5, -1.9, 0.7], "optB88-vdW": [1.81, 1.81, -2.9, 0.3, 2.5], "RPBE": [1.52, 1.52, 0.2, 2.9, 4.7], "log10_prefactor": 16.3}, {"step": "2 H* → H2*", "times": "1/2", "rev-vdW-DF2": [0.47, 0.48, 7.8, 8.9, 9.7], "r²SCAN+rVV10": [0.49, 0.49, 7.6, 8.8, 9.6], "optB88-vdW": [0.45, 0.48, 8.0, 9.1, 9.9], "RPBE": [0.43, 0.45, 8.3, 9.3, 10.0], "bonds_at_the_saddle": "H–H 1.18 Å", "log10_prefactor": 13.2}, {"step": "H2* → H2(g)", "times": "1/2", "rev-vdW-DF2": [0.52, 0.52, 9.4, 10.3, 10.9], "r²SCAN+rVV10": [0.71, 0.71, 7.3, 8.5, 9.4], "optB88-vdW": [0.41, 0.41, 10.5, 11.2, 11.6], "RPBE": [0.3, 0.3, 11.7, 12.1, 12.5], "log10_prefactor": 14.8}, {"step": "Rh* → Rh(s)", "reaction_energy_eV": {"rev-vdW-DF2": -1.04, "r²SCAN+rVV10": -1.07, "optB88-vdW": -0.93, "RPBE": -0.76}}]}]}, "competing_reactions": {"fastest_steps_of_each_reactant_and_ligand": {"Rh(Me-amd)(CO)2*": [{"step": "Rh(Me-amd)(CO)2* → Rh(CO)2* + Me-amd*", "values": "as above"}, {"step": "Rh(Me-amd)(CO)2* → Rh(Me-amd)(CO)* + CO*", "rev-vdW-DF2": [-0.73, 8.4, 9.3, 10.0], "r²SCAN+rVV10": [-0.8, 8.3, 9.3, 9.9], "optB88-vdW": [-0.68, 0.56, 8.0, 9.0, 9.7], "RPBE": [-0.7, 0.25, 11.3, 11.7, 12.0], "bonds_at_the_saddle": "Rh–C 2.89 Å", "log10_prefactor": 13.9}, {"step": "Rh(Me-amd)(CO)2* → Rh(CH3NC(CH3)NCH2)(CO)2* + H*", "rev-vdW-DF2": [-0.17, 6.2, 7.6, 8.6], "r²SCAN+rVV10": [-0.25, 0.92, 5.7, 7.2, 8.3], "optB88-vdW": [-0.05, 0.97, 5.3, 6.8, 7.9], "RPBE": [0.0, 0.77, 7.3, 8.5, 9.4], "bonds_at_the_saddle": "C–H 2.00 Å", "log10_prefactor": 15.3}, {"step": "Rh(Me-amd)(CO)2* → Rh(Me-amd)(CO)2(g)", "rev-vdW-DF2": [3.02, 3.02, -11.5, -6.0, -2.2], "r²SCAN+rVV10": [3.42, 3.42, -15.7, -9.5, -5.1], "optB88-vdW": [3.05, 3.05, -11.8, -6.2, -2.4], "RPBE": [1.01, 1.01, 10.0, 11.7, 12.9], "log10_prefactor": 20.6}], "Al(C2H5)3*": [{"step": "Al(C2H5)3* → Al(C2H5)2* + C2H5*", "rev-vdW-DF2": [-0.13, 10.1, 10.5, 10.8], "r²SCAN+rVV10": [-0.16, 0.14, 11.1, 11.4, 11.5], "optB88-vdW": [-0.06, 0.29, 9.5, 10.0, 10.4], "RPBE": [-0.29, 0.36, 8.8, 9.4, 9.9], "bonds_at_the_saddle": "Al–C 2.68 Å", "log10_prefactor": 12.6}, {"step": "Al(C2H5)3* → Al(C2H5)3(g)", "rev-vdW-DF2": [1.74, 1.74, 1.0, 4.1, 6.3], "r²SCAN+rVV10": [1.99, 1.99, -1.6, 2.0, 4.5], "optB88-vdW": [1.72, 1.72, 1.2, 4.3, 6.4], "RPBE": [0.16, 0.16, 13.0, 13.1, 13.1], "log10_prefactor": 19.4}], "Me-amd*": [{"step": "Me-amd* → CH3NC(CH3)NCH2* + H*", "values": "as above"}], "CO*": [{"step": "CO* → CO(g)", "values": "as above"}, {"step": "CO* → C* + O*", "rev-vdW-DF2": [1.41, 2.69, -16.0, -11.1, -7.7], "r²SCAN+rVV10": [1.41, 2.88, -17.9, -12.7, -9.0], "optB88-vdW": [1.26, 2.67, -15.8, -10.9, -7.5], "RPBE": [1.98, 3.08, -20.1, -14.5, -10.6], "bonds_at_the_saddle": "C–O 1.78 Å", "log10_prefactor": 12.6}], "C2H5*": [{"step": "C2H5* → C2H4* + H*", "rev-vdW-DF2": [-0.51, 0.48, 8.2, 8.9, 9.3], "r²SCAN+rVV10": [-0.65, 0.41, 8.9, 9.5, 9.9], "optB88-vdW": [-0.4, 0.6, 6.9, 7.8, 8.5], "RPBE": [-0.33, 0.62, 6.6, 7.6, 8.3], "bonds_at_the_saddle": "C–H 1.35 Å", "log10_prefactor": 13.1}, {"step": "C2H5* → CH3CH* + H*", "rev-vdW-DF2": [0.09, 0.55, 7.9, 8.7, 9.2], "r²SCAN+rVV10": [0.01, 0.5, 8.4, 9.1, 9.6], "optB88-vdW": [0.22, 0.67, 6.5, 7.6, 8.3], "RPBE": [0.26, 0.69, 6.4, 7.4, 8.2], "bonds_at_the_saddle": "C–H 1.68 Å", "log10_prefactor": 13.5}, {"step": "C2H5* → CH2* + CH3*", "rev-vdW-DF2": [0.54, 1.31, -1.1, 1.2, 2.9], "r²SCAN+rVV10": [0.39, 1.28, -0.8, 1.5, 3.1], "optB88-vdW": [0.66, 1.41, -2.1, 0.4, 2.2], "RPBE": [0.8, 1.5, -3.1, -0.4, 1.4], "bonds_at_the_saddle": "C–C 2.04 Å", "log10_prefactor": 12.8}]}, "the_precursor_alone": {"about": "One dose and purge of the precursor on the clean face at 400 °C, in rev-vdW-DF2's simulation.", "gases_given_off_less_taken_up_per_nm2": {"CO(g)": 85000, "Rh(Me-amd)(CO)2(g)": -43000, "CH3NC(CH3)NCH2(g)": 23000, "H2(g)": 22000, "HCN(g)": 20000, "CH3CHNCH3(g)": 19000, "C2H2(g)": 350}, "left_on_each_nm2": {"CN*": 2.1, "C2*": 1.7}, "one_of_its_routes": "Rh(Me-amd)(CO)2(g) → Rh(s) + CH3NC(CH3)NCH2(g) + 2 CO(g) + 1/2 H2(g)", "steps": [{"step": "Rh(Me-amd)(CO)2(g) → Rh(Me-amd)(CO)2*", "values": "as above"}, {"step": "Rh(Me-amd)(CO)2* → Rh(CO)2* + Me-amd*", "values": "as above"}, {"step": "Me-amd* → CH3NC(CH3)NCH2* + H*", "values": "as above"}, {"step": "CH3NC(CH3)NCH2* → CH3NC(CH3)NCH2(g)", "values": "as above"}, {"step": "Rh(CO)2* → Rh(CO)* + CO*", "values": "as above"}, {"step": "Rh(CO)* → Rh* + CO*", "values": "as above"}, {"step": "CO* → CO(g)", "times": "2", "values": "as above"}, {"step": "2 H* → H2*", "times": "1/2", "values": "as above"}, {"step": "H2* → H2(g)", "times": "1/2", "values": "as above"}, {"step": "Rh* → Rh(s)", "values": "as above"}]}, "by_thermodynamics": {"about": "Each reactant's most favourable overall reaction by itself or with the film, whatever its rate, among the calculated solids and this network's gases, by rev-vdW-DF2's free energy at 300 °C.", "Rh(Me-amd)(CO)2": {"reaction": "10/3 RhAl(s) + Rh(Me-amd)(CO)2(g) → 2/3 Al2O3(s) + 2 AlN(s) + 13/3 Rh(s) + 15/4 C(s) + 9/4 CH4(g)", "electronic energy, and free energy at 200, 300 and 400 °C with each gas at 1 bar, in eV": {"rev-vdW-DF2": [-8.71, -8.67, -8.63, -8.59], "r²SCAN+rVV10": [-9.31, -9.28, -9.24, -9.19], "optB88-vdW": [-9.51, -9.48, -9.44, -9.39], "RPBE": [-5.64, -5.6, -5.56, -5.52]}, "agreement": "The functionals agree on the sign at 300 °C, where they differ by up to 3.88 eV, or 47% of its mean size."}, "Al(C2H5)3": {"reaction": "Al(C2H5)3(g) → 1/4 Al4C3(s) + 3/2 C(s) + 15/4 CH4(g)", "electronic energy, and free energy at 200, 300 and 400 °C with each gas at 1 bar, in eV": {"rev-vdW-DF2": [-2.5, -4.0, -4.27, -4.53], "r²SCAN+rVV10": [-2.67, -4.17, -4.44, -4.7], "optB88-vdW": [-2.47, -3.97, -4.24, -4.5], "RPBE": [-2.22, -3.72, -3.99, -4.25]}, "agreement": "The functionals agree on the sign at 300 °C, where they differ by up to 0.45 eV, or 11% of its mean size."}}, "decomposition_in_the_gas": {"method": "Single points in Gaussian bases in our DFT code, on PBE0-D3(BJ) structures, for the single steps that a search with the learned potential OrbMol-v2 found likeliest. Saddles have transition-state theory's rates, and bonds that break without one a ceiling, from rejoining at every collision. The rates are for 10 Pa of the vapour in 100 Pa of N2, and are forward ones alone, so less is lost where the products rejoin. Surfaces, chains and routes of several steps aren't counted, and can be far faster. Against 5 measured rates of silanes' and aluminium alkyls' eliminations at high pressure, the rates were off by a mean factor of 18.1 in ωB97M-V, 19.8 in PBE0-D3(BJ) and 86.0 in r²SCAN-D4. As free-energy barriers, in ωB97M-V, 8 differences between them of over 0.2 eV (0.68 on average) were 29% off, and 100% had the right sign. So ωB97M-V missed our pass mark (tenfold, with differences under 50% off and 85% right in sign). No transition metal's rate was checked, nor the slowing at low pressure. These rates aren't in the simulation.", "Rh(Me-amd)(CO)2": {"fastest_at_400_°C": "Rh(Me-amd)(CO)2 → Rh(Me-amd)(CO) + CO", "log10 of a ceiling on the calculated channels' forward rate per second at 200, 300 and 400 °C": {"ωB97M-V": [-3.4, 0.4, 3.0], "PBE0-D3(BJ)": [-6.4, -2.1, 0.9], "r²SCAN-D4": [-8.4, -3.7, -0.4], "ωB97M(2)": [-6.0, -1.8, 1.2], "CCSD(T)": [-5.2, -1.1, 1.8]}}, "Al(C2H5)3": {"fastest_at_400_°C": "Al(C2H5)3 → AlH(C2H5)2 + C2H4", "log10 of the calculated channels' forward rate per second at 200, 300 and 400 °C": {"ωB97M-V": [-1.5, 1.0, 2.8], "PBE0-D3(BJ)": [-0.8, 1.6, 3.3], "r²SCAN-D4": [0.5, 2.6, 4.2], "ωB97M(2)": [-2.0, 0.6, 2.4], "CCSD(T)": [-1.8, 0.8, 2.6]}}}}, "simulated_growth": {"about": "Simulated every 25 °C. Growth is the metal's atoms a nm² in the last cycle, and counts from 0.15. It's unlimited, as in chemical vapour deposition, if it's over 30 or if a dose of the precursor by itself still deposits over a quarter as much after 200 to 1,900 s of it, on the shared steps, which lack any traps or routes that this cycle's add. That deposit may then still be changing, by tenfold or more. What one reactant deposits otherwise is named at about that share, and etching is a net loss of the metal. Such rates assume an endless supply of gas. Self-limited growth needn't be saturated, since the cycle may clear the residues that stop a reactant by itself. A window is where growth is self-limited, the metal's share of the deposit is within 9 at.% of the film's, the precursor doesn't go on depositing with its residues, and no foreign solid is named. One is named only if it's favoured at the end of every dose (in unlimited growth, of the precursor's), among the elements and the incomplete set of compounds, nearly all binary, that were calculated. The face also has to hold over one atom a nm² of each of its foreign elements, even if only in whole ligands, so a solid may be favoured within a window too. Of several, the one that gains most for each of its atoms is named, though another may be more stable. Where the cycles swing, and no solid passes that test in all of them, one that passes it in over half of them is named. All four functionals put every checked deposition from a halide, a carbonyl or RuO4 too far uphill, by about half of its enthalpy's mean size, so a lack of growth, or etching, may be false even where they agree.", "doubt": "Any metal from the precursor by itself grows at this compound face's rates, though it would soon cover the face, so such growth may be false. As the precursor lands, a ligand already lets go of much of its hold on the metal, so its binding includes that, and its first barriers aren't those of the whole molecule. Whether a search finds such a form is partly chance, and can make similar precursors' binding differ by over 2 eV. The precursor's carbon has no sink in the model's main runs, so any that stays shuts the face, and limits the growth by assumption. A lack of deposition by the precursor alone, or a window's upper end, is therefore no sign that it's stable. In the other limit, if its carbon can also become graphite with no barrier, which may be too easy, the precursor alone first goes on depositing at 100 °C in rev-vdW-DF2. Only bare C atoms and chains become graphite, so any other fragments can jam the face, and delay that by over 100 K. At 350 to 375 °C in optB88-vdW the cycles don't settle, but swing, and their mean is given. Such swings need the model's uniform layer, and may not be real.", "rev-vdW-DF2": {"outcomes": {"50 °C": "no growth of RhAl", "75 to 100 °C": "unlimited growth, off the film's composition", "125 °C": "unlimited growth, off the film's composition, with solid AlN favoured", "150 to 175 °C": "unlimited growth, off the film's composition, with solid C favoured", "200 to 225 °C": "unlimited growth, off the film's composition, with solid AlN favoured", "250 to 425 °C": "unlimited growth, off the film's composition, with solid C favoured", "450 to 525 °C": "unlimited growth, with solid C favoured", "550 to 575 °C": "unlimited growth, with solid C favoured; the co-reactant by itself, from the clean face, goes on depositing its own metal", "600 to 650 °C": "unlimited growth, off the film's composition, with solid C favoured; the co-reactant by itself, from the clean face, goes on depositing its own metal"}, "°C": [100, 150, 200, 250, 300, 350, 400], "Rh in a cycle": [1.5, 30, 550, 4700, 18000, 30000, 47000], "Al in a cycle": [0, 0.011, 0.049, 4.4, 130, 1400, 8500], "Rh from the precursor alone, with no sink for its carbon": [0.78, 30, 560, 4800, 18000, 30000, 42000], "Rh from the precursor alone, if its residues can form solids, and its carbon graphite, with no barrier": [0.78, 31, 570, 4800, 18000, 30000, 52000], "atoms from Al(C2H5)3 alone, in one dose after a long exposure of the clean face": [0, 0, 0.0085, 0.018, 0.02, 0.064, 0.18], "still_changing_in_the_last_cycle": "475 °C", "where_the_layer_swings_from_cycle_to_cycle_so_that_the_last_ones'_mean_is_given": "500 to 525 °C", "C left in broken ligands by its first dose": [0.016, 0.83, 3.4, 4.8, 4.7, 4.8, 5.6], "at_50_°C_where_the_cycles_give_no_growth": {"left_on_each_nm2": {"Al(C2H5)*": 4.7, "Rh(CO)2*": 3.5, "H*": 0.15}, "most_limiting_step": "Rh(CO)* → Rh* + CO*, in the dose and purge of Al(C2H5)3. Its barrier on the bare face is 0.42 eV. Made ten times faster both ways, it raises the growth a few cycles later from 0.011 to 0.028, the most of 6 tried that pile up no residue. Over the last 20 of 200 more cycles the mean growth is 0.028 with that haste, and 0.011 without. It makes a bare adatom, which real growth may not need."}}, "r²SCAN+rVV10": {"outcomes": {"50 to 75 °C": "no growth of RhAl", "100 to 250 °C": "unlimited growth, off the film's composition, with solid Al2O3 favoured", "275 to 475 °C": "unlimited growth, off the film's composition, with solid C favoured", "500 to 575 °C": "unlimited growth, with solid C favoured", "600 to 625 °C": "unlimited growth, off the film's composition, with solid C favoured", "650 °C": "unlimited growth, off the film's composition, with solid C favoured; the co-reactant by itself, from the clean face, goes on depositing its own metal"}, "°C": [100, 150, 200, 250, 300, 350, 400], "Rh in a cycle": [0.84, 17, 360, 5000, 37000, 97000, 120000], "Al in a cycle": [0, 0, 0, 0.045, 7.3, 260, 2100], "Rh from the precursor alone, with no sink for its carbon": [0.4, 17, 360, 5000, 37000, 97000, 120000], "Rh from the precursor alone, if its residues can form solids, and its carbon graphite, with no barrier": [0.4, 17, 360, 5000, 37000, 97000, 120000], "atoms from Al(C2H5)3 alone, in one dose after a long exposure of the clean face": [0, 0, 0.021, 0.11, 0.69, 2.5, 5.9], "C left in broken ligands by its first dose": [0.013, 0.021, 0.12, 0.62, 2.2, 4.3, 4.6], "at_75_°C_where_the_cycles_give_no_growth": {"left_on_each_nm2": {"Al(C2H5)*": 4.7, "Rh(CO)2*": 3.4, "H*": 1.1, "CO*": 0.12}, "most_limiting_step": "Rh(CO)* → Rh* + CO*, in the dose and purge of Al(C2H5)3. Its barrier on the bare face is 0.38 eV. Made ten times faster both ways, it raises the growth a few cycles later from 0.087 to 0.27, the most of 5 tried that pile up no residue. Over the last 20 of 200 more cycles the mean growth is 0.27 with that haste, and 0.087 without. It makes a bare adatom, which real growth may not need."}}, "optB88-vdW": {"outcomes": {"50 °C": "no growth of RhAl", "75 °C": "unlimited growth, off the film's composition", "100 °C": "unlimited growth, off the film's composition, with solid Al2O3 favoured", "125 to 350 °C": "unlimited growth, off the film's composition, with solid C favoured", "375 to 425 °C": "unlimited growth, with solid C favoured", "450 to 625 °C": "no growth of RhAl, with solid C favoured", "650 °C": "no growth of RhAl, with solid C favoured; the co-reactant by itself, from the clean face, goes on depositing its own metal"}, "°C": [100, 150, 200, 250, 300, 350, 400], "Rh in a cycle": [2.6, 19, 240, 1200, 5600, 320, 2.2], "Al in a cycle": [0, 0.012, 0.54, 8.6, 93, 90, 2.2], "Rh from the precursor alone, with no sink for its carbon": [1.7, 24, 250, 1600, 6800, 13000, 11000], "Rh from the precursor alone, if its residues can form solids, and its carbon graphite, with no barrier": [1.7, 26, 250, 1800, 7000, 14000, 24000], "still_changing_in_the_last_cycle": "150, 425 to 450 and 500 to 575 °C", "where_the_layer_swings_from_cycle_to_cycle_so_that_the_last_ones'_mean_is_given": "100 and 350 to 375 °C", "C left in broken ligands by its first dose": [0.2, 8.6, 13, 4.9, 4.9, 5.2, 7.5], "at_50_°C_where_the_cycles_give_no_growth": {"left_on_each_nm2": {"Rh(CO)2*": 3.5, "Al(C2H5)*": 2.8, "Al(Me-amd)*": 1.3}, "most_limiting_step": "The face is still slowly filling with N, of which the doses remove less than they bring."}}, "RPBE": {"outcomes": {"50 °C": "no growth of RhAl", "75 to 450 °C": "unlimited growth, off the film's composition, with solid C favoured", "475 °C": "unlimited growth, off the film's composition", "500 to 650 °C": "unlimited growth, off the film's composition, with solid C favoured"}, "°C": [100, 150, 200, 250, 300, 350, 400], "Rh in a cycle": [2.5, 60, 600, 2700, 9000, 18000, 33000], "Al in a cycle": [0, 0, 0, 0, 0, 0, 0], "Rh from the precursor alone, with no sink for its carbon": [2.5, 62, 600, 2700, 9000, 18000, 33000], "Rh from the precursor alone, if its residues can form solids, and its carbon graphite, with no barrier": [2.5, 62, 600, 2700, 9000, 18000, 34000], "C left in broken ligands by its first dose": [0, 0, 0, 0.0087, 0.13, 0.23, 0.38], "at_50_°C_where_the_cycles_give_no_growth": {"left_on_each_nm2": {"CO*": 3.9, "Rh*": 0.11, "Al(Me-amd)*": 0.097, "C2H2*": 0.056}, "most_limiting_step": "CO* → CO(g), in the dose and purge of Rh(Me-amd)(CO)2. Its barrier on the bare face is 1.52 eV. Made ten times faster both ways, it raises the growth a few cycles later from 0.1 to 0.32, the most of 7 tried that pile up no residue. Over the last 20 of 200 more cycles the mean growth is 0.31 with that haste, and 0.1 without."}}, "rev-vdW-DF2, if every adsorbate crowds every other": {"50 to 125 °C": "no growth of RhAl", "150 °C": "no growth of RhAl, with solid AlN favoured", "175 °C": "unlimited growth, off the film's composition, with solid AlN favoured", "200 to 650 °C": "unlimited growth, off the film's composition, with solid C favoured"}}, "one_simulated_cycle": {"about": "Cycle 100 of rev-vdW-DF2's simulation at 75 °C, on each nm². Only the largest amounts are given.", "doses": [{"dose": "Rh(Me-amd)(CO)2", "gases_given_off_less_taken_up": {"CO(g)": 0.28, "Rh(Me-amd)(CO)2(g)": -0.16, "CH3NC(CH3)NCH2(g)": 0.15, "H2(g)": 0.043}, "left_after_its_purge": {"Al(C2H5)*": 4.6, "Rh(CO)2*": 3.4, "H*": 0.18, "CN*": 0.095, "Al(Me-amd)*": 0.093}, "change_in_solids": {"Rh(s)": 0.069}}, {"dose": "Al(C2H5)3", "gases_given_off_less_taken_up": {"H2(g)": 0.036, "CO(g)": 0.034}, "left_after_its_purge": {"Al(C2H5)*": 4.6, "Rh(CO)2*": 3.3, "CO*": 0.17, "H*": 0.1, "CN*": 0.097, "Al(Me-amd)*": 0.093}, "change_in_solids": {"Rh(s)": 0.088}}]}, "simulated_window_up_to_400_°C": {"rev-vdW-DF2": "none", "r²SCAN+rVV10": "none", "optB88-vdW": "none", "RPBE": "none", "agreement": "No functional has one.", "rev-vdW-DF2, if every adsorbate crowds every other": "none"}}